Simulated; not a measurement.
{"formula": "NaV5S8", "space_group": "Cm", "property": "electric field gradients and quadrupole couplings", "method": {"name": "r²SCAN", "program": "dft", "known_error": "In our tests on 74 crystals, none a known magnet or with a U, 83 quadrupole couplings lay typically 10% from the measured ones, but small ones can be far off, and in four salts with nearly degenerate d orbitals Fe's Mössbauer splittings were mostly 1.6 to 3 times too large."}, "notes": ["The gradients are for atoms at rest. Vzz is the tensor's principal value of largest size. A coupling is the size of eQVzz/h, for the isotope's tabulated quadrupole moment Q (Stone, IAEA, INDC(NDS)-0833, 2021). A site's number counts its element's sites in the structure's order.", "The gradients are those of the magnetic state, whose order, uneven filling of the orbitals or slight distortion can give a site a gradient or an asymmetry that the structure's symmetry forbids. Where it makes a site's atoms differ, the largest is given. An NQR line leaves out the hyperfine field of that order, which would split it.", "The remaining notes are on the crystal's structure and ground state.", "r²SCAN can choose the wrong magnetic order, or give one to a crystal that really has none."], "caution": "Some of these results are doubtful; see the notes after them.", "structure": {"cell": {"a": 17.712, "b": 3.488, "c": 8.46, "beta": 106.18}, "sites": [["Na", "2a", 0, 0, 0], ["V", "2a", 0.1349, 0, 0.4676], ["V", "2a", 0.191, 0, 0.8474], ["V", "2a", 0.4748, 0, 0.5054], ["V", "2a", 0.7689, 0, 0.1481], ["V", "2a", 0.8336, 0, 0.528], ["S", "2a", 0.0576, 0, 0.6551], ["S", "2a", 0.2455, 0, 0.344], ["S", "2a", 0.3176, 0, 0.0107], ["S", "2a", 0.4026, 0, 0.7015], ["S", "2a", 0.5593, 0, 0.3074], ["S", "2a", 0.6418, 0, 0.9858], ["S", "2a", 0.7206, 0, 0.656], ["S", "2a", 0.9045, 0, 0.3372]], "relaxed_in": "r²SCAN", "starting_structure": "a calculated one from the Alexandria database"}, "values": {"sites": {"Na": {"Vzz_1e21_V_per_m2": -0.4, "asymmetry": 0.16, "Vzz_axis": "at 36° to its shortest bond (to S)", "isotope": "23Na", "quadrupole_coupling_size_MHz": 1.01, "highest_NQR_line_MHz": 0.506}, "V1": {"Vzz_1e21_V_per_m2": -4.96, "asymmetry": 0.92, "isotope": "51V", "quadrupole_coupling_size_MHz": 6.24, "highest_NQR_line_MHz": 1.21}, "V2": {"Vzz_1e21_V_per_m2": 2.16, "asymmetry": 0.57, "isotope": "51V", "quadrupole_coupling_size_MHz": 2.72, "highest_NQR_line_MHz": 0.562}, "V3": {"Vzz_1e21_V_per_m2": 4.17, "asymmetry": 0.26, "isotope": "51V", "quadrupole_coupling_size_MHz": 5.25, "highest_NQR_line_MHz": 1.12}, "V4": {"Vzz_1e21_V_per_m2": 2.77, "asymmetry": 0.3, "isotope": "51V", "quadrupole_coupling_size_MHz": 3.49, "highest_NQR_line_MHz": 0.74}, "V5": {"Vzz_1e21_V_per_m2": 2.27, "asymmetry": 0.4, "isotope": "51V", "quadrupole_coupling_size_MHz": 2.85, "highest_NQR_line_MHz": 0.601}, "S1": {"Vzz_1e21_V_per_m2": 3.7, "asymmetry": 0.15, "isotope": "33S", "quadrupole_coupling_size_MHz": 6.2, "highest_NQR_line_MHz": 3.11}, "S2": {"Vzz_1e21_V_per_m2": -1.97, "asymmetry": 0.48, "isotope": "33S", "quadrupole_coupling_size_MHz": 3.3, "highest_NQR_line_MHz": 1.71}, "S3": {"Vzz_1e21_V_per_m2": -3.25, "asymmetry": 0.14, "isotope": "33S", "quadrupole_coupling_size_MHz": 5.45, "highest_NQR_line_MHz": 2.73}, "S4": {"Vzz_1e21_V_per_m2": -2.36, "asymmetry": 0.67, "isotope": "33S", "quadrupole_coupling_size_MHz": 3.96, "highest_NQR_line_MHz": 2.13}, "S5": {"Vzz_1e21_V_per_m2": -1.93, "asymmetry": 0.89, "isotope": "33S", "quadrupole_coupling_size_MHz": 3.23, "highest_NQR_line_MHz": 1.82}, "S6": {"Vzz_1e21_V_per_m2": -2.63, "asymmetry": 0.3, "isotope": "33S", "quadrupole_coupling_size_MHz": 4.41, "highest_NQR_line_MHz": 2.24}, "S7": {"Vzz_1e21_V_per_m2": -2.45, "asymmetry": 0.3, "isotope": "33S", "quadrupole_coupling_size_MHz": 4.12, "highest_NQR_line_MHz": 2.09}, "S8": {"Vzz_1e21_V_per_m2": 2.57, "asymmetry": 0.27, "isotope": "33S", "quadrupole_coupling_size_MHz": 4.31, "highest_NQR_line_MHz": 2.18}}}, "ground_state": {"method": "r²SCAN", "program": "dft", "energy_above_hull_meV_per_atom": 14, "magnetic_order": "ferrimagnetic"}, "notes_on_the_results": {"notes": ["Where the asymmetry is near 1, Vzz's sign and axis say little.", "The remaining notes are on the crystal's structure and ground state.", "The crystal's relaxation began in space group C2/m with 14 atoms in the primitive cell, and didn't keep that symmetry.", "Against the structure on which the magnetic orders were first compared, the lowest one's relaxation strains the crystal by up to 1.5% and shifts atoms by up to 0.32 Å.", "Without a U, the gap in r²SCAN of a compound with moments on an open d shell can be several times too narrow."]}, "run_times": {"this_property": ["r²SCAN single point with electric field gradients (14 atoms, 192 k-points, spin-polarised): 59 s on 16 vCPUs (Intel Xeon)."]}}